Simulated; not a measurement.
{"fragment": "BCl", "formula": "BCl", "face": "Mo(111)", "about": "Part of a network of reactions for the thermal atomic layer deposition of Mo on itself. The slab was cut from the crystal at rev-vdW-DF2's lattice (a = 3.149 Å), and is 9.7 Å thick, with its lowest 50% of atoms held. In rev-vdW-DF2 its surface energy is 8% above that of the lowest face that was tried, (110). In rev-vdW-DF2's tests of this slab with Cl, CO and an adatom, a finer k-mesh than the energies' moved an energy of adsorption by up to 0.03 eV (1.5%), a wider cell (where the site was the same) by 0.010 eV (0.6%), and more held layers by 0.06 eV (3.7%), where the percentages are of those energies' mean size.", "method": "Plane-wave PAW DFT. rev-vdW-DF2 made the structures and vibrations, from starts that learned potentials proposed, and r²SCAN+rVV10, optB88-vdW and RPBE are single points on those structures. optB88-vdW is close kin to rev-vdW-DF2, so their agreement shows little, and RPBE has no dispersion, so it binds large fragments too weakly. A star marks what is adsorbed. Each fragment is alone in its cell on a clean face, where a film that grows is crowded and rough. Energies are electronic, with no zero-point energy unless they say so. The slab is Mo84, with its lowest 42 atoms held, in a cell of 1.20 nm² by 25 Å, with a dipole correction. Its k-mesh is 2×2 shifted for structures and 3×3 shifted for energies, which are extrapolated from a Gaussian smearing of 0.2 eV. Each energy had a search for lower electronic states. rev-vdW-DF2's also tested for a magnet, and the other methods have spin only where it found one. Free molecules and solids were relaxed in rev-vdW-DF2 too, in cells and meshes of their own, and each method has one cutoff for them and the slab. Atoms count as bonded within 1.22 times the sum of their covalent radii plus 0.1 Å, and hollows of different stacking aren't told apart. Wavenumbers are with the slab held still, so by the reduced mass the stretch of a bond to one of its atoms is too low, by up to about half where that atom is much the lighter.", "search": "The learned potential PET-MAD relaxed 40 starts, which were made by docking it at random sites. It then tried 16 changes to the lowest. Another learned potential relaxed 48 more starts. DFT relaxed 3 of the proposed structures.", "known_errors": ["Against 9 binding energies of H, O and small molecules on Ru, Rh and Ir, derived from measurements, the mean absolute error was 0.33 eV (29% of the mean size) in rev-vdW-DF2, 0.49 (43%) in r²SCAN+rVV10, 0.33 (29%) in optB88-vdW and 0.29 (25%) in RPBE. In rev-vdW-DF2, all of them were too strong. RPBE's error is mostly that of NH₃ and two alkanes, which it binds too weakly or not at all. In rev-vdW-DF2, 7 differences between them of over 0.2 eV (0.61 on average) were 25% off, and 100% had the right sign. So rev-vdW-DF2 missed our pass mark (0.2 eV and 25%, with differences under 50% off and 85% right in sign). Trends between faces are barely tested. No measured case had a halogen, a precursor or a large ligand, or was on Mo or a compound.", "A random 75 early fragments were searched again, about three times as hard and from another seed. In rev-vdW-DF2 that found a state over 0.1 eV lower (3% of a mean formation energy) in 6 of them, by at most 0.8 eV. The larger ones among them had had about 50 to 65 starts on PET-MAD, where later ones have 112."], "first_starts_that_became_something_else_on_PET-MAD": {"B* + Cl*": 24}, "formation_energy_eV": {"reaction": "BH3(g) + HCl(g) → BCl* + 2 H2(g)", "rev-vdW-DF2": -2.57, "r²SCAN+rVV10": -2.73, "optB88-vdW": -2.42, "RPBE": -1.99, "range": "0.74 eV, 30% of their mean size (0.31 eV without RPBE)", "signs": "agree"}, "in_rev-vdW-DF2": {"bonded": "B to 4 Mo; Cl to 1 Mo", "bonds_to_the_slab_Å": {"B1–Mo(s)": [2.22, 2.29, 2.37, 2.42], "Cl2–Mo(s)": [2.6]}, "own_bonds_Å": {"B1–Cl2": 1.89}, "bader_charge_e": -0.84, "bader_charges_e": {"B1": -0.17, "Cl2": -0.68}, "work_function_eV": {"clean": 4.27, "with_it": 4.33}, "d_band_centre_of_the_bonded_atoms_when_clean_eV": -0.17, "largest_move_of_a_slab_atom_Å": 0.11, "wavenumbers_cm-1": "61 116 214 236 343 621", "structure_Å": "B1 0.00 0.00 0.57; Cl2 0.10 -1.03 2.16; Mo(s) 0.62 -0.22 -1.55; Mo(s) -1.97 0.30 -0.70; Mo(s) -0.27 2.20 0.02; Mo(s) -1.05 -2.12 0.10"}, "doubts": ["Some of these results are doubtful; see the notes after them."], "notes_on_the_results": {"doubts": ["In DFT 1 of its 3 starts didn't stay whole, and the lowest of those became B* + Cl*, so this minimum may be a high and short-lived one, whose energy is no guide to how strongly the face binds it."]}, "run_times": ["a search for a fragment's poses with the learned potential PET-MAD (86 atoms): 158 s on 16 vCPUs (Intel Xeon).", "relaxations with a learned potential, and not DFT (86 atoms): 6 s on one shared H100.", "rev-vdW-DF2 relaxation of a slab, 4 runs (84 to 86 atoms): 71 to 357 s each on 16 vCPUs (AMD EPYC, Intel Xeon).", "rev-vdW-DF2 single point on a slab, with a search for lower electronic states, 3 runs (84 to 86 atoms): 55 to 929 s each on 16 vCPUs (AMD EPYC, Intel Xeon).", "r²SCAN+rVV10 single point on a slab, with a search for lower electronic states, 2 runs (84 to 86 atoms): 183 to 258 s each on 16 vCPUs (AMD EPYC, Intel Xeon).", "optB88-vdW single point on a slab, with a search for lower electronic states, 2 runs (84 to 86 atoms): 81 to 146 s each on 16 vCPUs (Intel Xeon).", "RPBE single point on a slab, with a search for lower electronic states, 2 runs (84 to 86 atoms): 141 to 168 s each on 16 vCPUs (Intel Xeon).", "rev-vdW-DF2 force constants of an adsorbate by finite differences in the DFT code (86 atoms): 381 s on 16 vCPUs (AMD EPYC)."]}